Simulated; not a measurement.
{"formula": "NiTi4S8", "space_group": "C2/m", "property": "orbital make-up of the electronic states", "method": {"name": "r²SCAN, with Löwdin's projections of the states", "program": "our DFT code", "known_error": "In our tests on 61 crystals, our DFT code and VASP agreed within 0.05 eV on a centre and 1 point on a share nine times in ten, but another choice of orbitals often changes a share by 10 to 60% of itself, and typically moves a centre by 0.1 eV, or by 0.3 for an early metal's d and 0.7 for a metal's p."}, "notes": ["Our DFT code projects the states on free atoms' orbitals, made orthogonal by Löwdin's method, and our own script averages over energy, so counts and shares are approximate.", "The remaining notes are on the crystal's structure and ground state.", "Without a U, r²SCAN can turn an insulating sulfide or selenide with moments into a metal, as r²SCAN did GaV₄S₈ in our tests, though most such metals had no gap in HSE06 either.", "r²SCAN can give a metal moments that are too large, or that the real one lacks, and can choose the wrong order."], "values": {"filled_shells": null, "shares_at_the_fermi_level_percent": null}, "structure": {"cell": {"a": 11.406, "b": 6.829, "c": 8.161, "beta": 133.81}, "sites": [["Ni", "2a", 0, 0, 0], ["Ti", "4h", 0, 0.2585, 0.5], ["Ti", "4i", 0.2598, 0, 0.0029], ["S", "4i", 0.0334, 0, 0.3258], ["S", "4i", 0.4551, 0, 0.6643], ["S", "8j", 0.2066, 0.2446, 0.1669]], "relaxed_in": "r²SCAN", "starting_structure": "a calculated one from the Materials Project"}, "ground_state": {"method": "r²SCAN", "program": "our DFT code", "energy_above_hull_meV_per_atom": 0, "magnetic_order": "antiferromagnetic"}, "notes_on_the_results": {"notes": ["A run for this analysis departs from the ground state's: a moment differs by 0.97 μB. So one of the two isn't converged, or they are in different states. For that reason its figures, which follow, don't count as the crystal's values. Filled states per atom, of the shells that this analysis covers, with their centre, and in brackets their mean energies around the 10% and the 90% mark: Ni 3d, 8.7 electrons at −1.72 eV (−4.08 to −0.39); Ti 3d, 2.7 electrons at −3.41 eV (−8.36 to −0.64); S 3p, 4.6 electrons at −3.75 eV (−5.63 to −1.79). Energies are from the Fermi level, and states are counted down to −12 eV, or −17 for Ti 3d and S 3p. A shell may have gaps between its marks, and a little weight in a distant band can pull either one far out.", "A run for this analysis departs from the ground state's: a moment differs by 0.97 μB. So one of the two isn't converged, or they are in different states. For that reason its figures, which follow, don't count as the crystal's values. States at the Fermi level, per eV and per atom of each element: Ni 3d 1.068, Ti 3d 0.503 and S 3p 0.123. So the states there are 25% Ni 3d, 47% Ti 3d, 23% S 3p and 4% in other orbitals. All the states, of both spins, per eV and atom: 0.327 at the Fermi level. Below it they average 0.401 over 0.3 eV and 0.502 over 1.5 eV, and above it 0.289 and 0.756. Within 1.5 eV of the Fermi level, and averaged over about 0.1 eV, that density is highest (1.73) at the upper end of that range. It is lowest (0.055) at −0.85 eV."]}, "run_times": {"this_property": ["Our DFT code, r²SCAN single point with density of states, 4 runs (26 atoms, 726-point k-mesh for the density of states, spin-polarised): from 3.9 min (108 k-points) to 16 min (405 k-points) on 16 vCPUs, summing to 30 min."]}}